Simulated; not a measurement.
{"formula": "W3Mo", "space_group": "Cmmm", "property": "Bader charges", "method": {"name": "r²SCAN, with Bader's analysis of the density", "program": "our DFT code", "known_error": "In our tests on over 100 crystals, our DFT code's and VASP's mean charges of an element differed by 0.01 e in the median, and by about 0.3 e at most, in perchlorates, where our DFT code's match a calculation with all the electrons."}, "notes": ["Sites are numbered by element in the order of the structure's list, and are given only where an element's atoms differ by 0.05 e or more.", "A Bader charge is not an oxidation state: in a salt it's usually smaller, and in an alloy it also counts how the atoms share the space.", "Our own script averages the atoms' charges, and gives any maximum of the density on a bond between two like atoms of a non-metal or metalloid to those atoms.", "Electrons between the atoms, as in an electride, count as an atom's unless the density has a maximum there.", "The values leave out spin–orbit coupling."], "values": {"mean_charges_e": {"W": -0.04, "Mo": 0.11}, "charges_of_unlike_sites_e": {"W1": 0.0, "W2": -0.06}, "mean_basin_volumes_Å3": {"W": 16.1, "Mo": 15.1}}, "structure": {"cell": {"a": 3.164, "b": 4.476, "c": 8.95}, "sites": [["W", "2a", 0, 0, 0], ["W", "4l", 0, 0.5, 0.2504], ["Mo", "2d", 0, 0, 0.5]], "relaxed_in": "r²SCAN", "starting_structure": "a calculated one from the Alexandria database"}, "ground_state": {"method": "r²SCAN", "program": "our DFT code", "energy_above_hull_meV_per_atom": 5, "magnetic_order": "none"}, "run_times": {"this_property": ["Our DFT code, r²SCAN single point with Bader charges (4 atoms, 3,456 k-points): 33 s on 4 vCPUs (AMD EPYC)."]}}